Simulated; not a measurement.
{"formula": "Ba3SrSi8O8N8", "space_group": "P1", "property": "elastic stiffness", "method": {"name": "r²SCAN, from the stresses under strains of about 1% with the atoms relaxed, at 0 K", "program": "dft", "known_error": "In our tests of r²SCAN on semiconductors and insulators without moments, the bulk modulus was typically 6% from the measured one (167 crystals), and the shear modulus 4%, mostly too high (57)."}, "notes": ["The constants are the independent ones, in Voigt's notation, with x along a and y in the plane of a and b.", "The first three moduli are a polycrystal's, as Hill's means of Reuss's and Voigt's bounds, and they give the sound speeds and the Debye temperature. The hydrostatic bulk modulus is a single crystal's, in the limit of zero pressure. The minimum conductivity is Cahill's estimate of what vibrations alone would carry in the same solid fully disordered, at high temperature, and isn't the crystal's.", "An elastically stable crystal can still have unstable vibrations.", "The remaining notes are on the crystal's structure and ground state.", "The gap in r²SCAN is typically 20 to 30% too narrow, by our tests."], "caution": "Some of these results are doubtful; see the notes after them.", "structure": {"cell": {"a": 4.805, "b": 5.502, "c": 14.326, "alpha": 88.92, "beta": 89.24, "gamma": 90.03}, "sites": [["Ba", "1a", 0, 0, 0], ["Ba", "1a", 0.0043, 0.5052, 0.4449], ["Ba", "1a", 0.5022, 0.9864, 0.4973], ["Sr", "1a", 0.4815, 0.4734, 0.9388], ["Si", "1a", 0.4417, 0.9837, 0.7758], ["Si", "1a", 0.4461, 0.4908, 0.672], ["Si", "1a", 0.4679, 0.2013, 0.1717], ["Si", "1a", 0.4668, 0.6947, 0.2652], ["Si", "1a", 0.9642, 0.9992, 0.2714], ["Si", "1a", 0.9709, 0.5023, 0.1678], ["Si", "1a", 0.9436, 0.2961, 0.7708], ["Si", "1a", 0.9473, 0.7995, 0.6767], ["O", "1a", 0.0059, 0.0434, 0.3813], ["O", "1a", -0.0123, 0.3685, 0.878], ["O", "1a", 0, 0.8746, 0.5687], ["O", "1a", 0.0348, 0.5503, 0.0585], ["O", "1a", 0.508, 0.1465, 0.0623], ["O", "1a", 0.508, 0.6224, 0.3739], ["O", "1a", 0.4889, 0.913, 0.8842], ["O", "1a", 0.5048, 0.4409, 0.563], ["N", "1a", 0.1136, 0.7202, 0.2409], ["N", "1a", 0.0909, 0.0127, 0.7499], ["N", "1a", 0.1162, 0.2221, 0.1998], ["N", "1a", 0.0933, 0.5143, 0.6971], ["N", "1a", 0.5877, 0.2713, 0.7485], ["N", "1a", 0.5914, 0.7731, 0.7002], ["N", "1a", 0.6164, 0.9776, 0.242], ["N", "1a", 0.619, 0.4806, 0.1941]], "relaxed_in": "r²SCAN", "starting_structure": "a calculated one from the Materials Project"}, "values": {"bulk_modulus_GPa": 85.4, "shear_modulus_GPa": 50.0, "young_modulus_GPa": 125, "poisson_ratio": 0.26, "elastically_stable": true, "elastic_constants_GPa": {"C11": 248, "C12": 39.9, "C13": 31.4, "C22": 132, "C23": 57.7, "C33": 175, "C44": 40.8, "C55": 18.1, "C66": 105, "C14": 2.2, "C15": -14.5, "C16": -0.5, "C24": 13.5, "C25": -11.0, "C26": -0.1, "C34": 4.0, "C35": -3.2, "C36": -1.5, "C45": -0.2, "C46": -0.4, "C56": 1.0}, "density_g_per_cm3": 4.23, "hydrostatic_bulk_modulus_GPa": 80.5, "bulk_modulus_bounds_GPa": [80.5, 90.3], "shear_modulus_bounds_GPa": [38.8, 61.2], "universal_anisotropy_index": 3.0, "bulk_over_shear_modulus": 1.71, "young_moduli_along_x_y_z_GPa": [227, 102, 148], "linear_compressibilities_along_x_y_z_per_TPa": [3.05, 6.0, 3.38], "longitudinal_sound_speed_km_per_s": 6.0, "transverse_sound_speed_km_per_s": 3.44, "mean_sound_speed_km_per_s": 3.82, "debye_temperature_K": 477, "minimum_lattice_thermal_conductivity_W_per_m_K": 1.3}, "ground_state": {"method": "r²SCAN", "program": "dft", "energy_above_hull_meV_per_atom": 3, "magnetic_order": "none"}, "notes_on_the_results": {"notes": ["The crystal is so anisotropic that its polycrystal's shear modulus, and what follows from that, is only a rough guide."]}, "run_times": {"this_property": ["r²SCAN relaxation in a fixed cell for the elastic constants, 13 runs (28 atoms, 48 k-points): from 31 s (4 steps) to 54 s (5 steps) on 16 vCPUs (AMD EPYC), summing to 9.4 min."]}}